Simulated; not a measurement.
{"formula": "C20H34N6NiO4", "space_group": "P-1", "property": "band gap", "method": {"name": "HSE06, without phonons or spin–orbit coupling", "program": "dft", "known_error": "In our tests on 44 magnetic insulators of 3d metals, HSE06 missed the measured gap, mostly an edge of absorption, by 0.7 eV on average, and was usually too wide."}, "notes": ["The least direct gap is taken within one spin.", "Excitations within a partly filled d shell can absorb light far below this gap.", "Coordinates of k are in the reciprocal axes of the conventional cell.", "The remaining notes are on the crystal's structure and ground state.", "r²SCAN+rVV10 can choose the wrong magnetic order, or give one to a crystal that really has none."], "caution": "The crystal's structure or ground state is in some doubt; see the notes after the results.", "structure": {"cell": {"a": 7.185, "b": 8.227, "c": 9.701, "alpha": 104.33, "beta": 96.11, "gamma": 106.98}, "sites": [["N", "2i", 0.0878, 0.2729, 0.072], ["N", "2i", 0.0768, 0.726, 0.7201], ["N", "2i", 0.202, 0.0369, 0.865], ["H", "2i", -0.021, 0.3009, 0.0138], ["H", "2i", -0.0078, 0.9286, 0.6731], ["H", "2i", 0.128, 0.4932, 0.2534], ["H", "2i", 0.0964, 0.3919, 0.6149], ["H", "2i", 0.1362, 0.2382, 0.7967], ["H", "2i", 0.2245, 0.3267, 0.2856], ["H", "2i", 0.245, 0.6342, 0.8571], ["H", "2i", 0.2431, 0.534, 0.5302], ["H", "2i", 0.2345, 0.9309, 0.6482], ["H", "2i", 0.3128, 0.4788, 0.0288], ["H", "2i", 0.3235, 0.0164, 0.9122], ["H", "2i", 0.3581, 0.4542, 0.6584], ["H", "2i", 0.3813, 0.7706, 0.7645], ["H", "2i", 0.3927, 0.3224, 0.0944], ["H", "2i", 0.3937, 0.2697, 0.8291], ["H", "2i", 0.3881, 0.218, 0.4093], ["H", "2i", 0.4121, 0.6928, 0.3416], ["Ni", "1a", 0, 0, 0], ["C", "2i", 0.0991, 0.3497, 0.2291], ["C", "2i", 0.1254, 0.9063, 0.7178], ["C", "2i", 0.2351, 0.5012, 0.6322], ["C", "2i", 0.2424, 0.6632, 0.7523], ["C", "2i", 0.2558, 0.2252, 0.8684], ["C", "2i", 0.2728, 0.8937, 0.2064], ["C", "2i", 0.2746, 0.3379, 0.0228], ["C", "2i", 0.3874, 0.9491, 0.3596], ["C", "2i", 0.4368, 0.1227, 0.4496], ["C", "2i", 0.4512, 0.8272, 0.412], ["O", "2i", 0.2309, 0.0152, 0.1637], ["O", "2i", 0.229, 0.7344, 0.1336]], "relaxed_in": "r²SCAN+rVV10", "starting_structure": "a measured one from the Crystallography Open Database"}, "values": {"band_gap_eV": 2.96, "gap_type": "indirect", "valence_top_at": "zone-boundary point k = (0.5, −0.5, 0)", "conduction_bottom_at": "Γ", "least_direct_gap_eV": 2.99, "least_direct_gap_at": "Γ"}, "ground_state": {"method": "r²SCAN+rVV10", "program": "dft", "energy_above_hull_meV_per_atom": 131, "band_gap_eV": 1.48, "magnetic_order": "ferromagnetic", "kind_of_order_is_decided_in_this_method": false}, "notes_on_the_results": {"notes": ["Both edges belong to the majority spin.", "The remaining notes are on the crystal's structure and ground state.", "Its volume ends 7% smaller than in the measured structure from which it began. The calculation leaves out thermal and zero-point expansion.", "The magnetic order is undecided, since the lowest states are too close to rank with confidence. The spins lie 7.2 Å or more apart and hardly couple, so they would be paramagnetic at all but the lowest temperatures."]}, "run_times": {"this_property": ["HSE06 single point with band energies (65 atoms, 18 k-points, bands at 6 k-points, spin-polarised): 74 s on 32 vCPUs (AMD EPYC)."]}}